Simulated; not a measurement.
{"formula": "Ru2GeAs", "space_group": "Pmc2_1", "property": "plasma frequency and Fermi velocity", "method": {"name": "r²SCAN", "program": "The DFT code and BoltzTraP2 26.3.1", "known_error": "In our tests on 28 metals, its plasma frequencies missed the measured ones by 13% in the median and were mostly too high, most of all in the magnets Fe and FeSn, at 1.7 and 2.6 times the measured."}, "notes": ["BoltzTraP2 interpolated the bands from 288 irreducible k-points. The sums over the Fermi surface are at 300 K, without spin–orbit coupling. The plasma frequency is Drude's, unscreened. All electrons are taken to have one mean free path λ, which isn't calculated. Correlations that make electrons heavier are left out."], "structure": {"cell": {"a": 3.116, "b": 6.486, "c": 5.867}, "sites": [["Ru", "2a", 0, 0.0459, 0], ["Ru", "2b", 0.5, 0.4544, 0.0062], ["Ge", "2a", 0, 0.3099, 0.3036], ["As", "2b", 0.5, 0.1938, 0.6954]], "relaxed_in": "r²SCAN", "starting_structure": "a calculated one from the Open Quantum Materials Database"}, "values": {"plasma_frequency_eV": 2.62, "rms_fermi_velocity_1e5_m_per_s": 3.31, "resistivity_times_mean_free_path_1e-16_ohm_m2": 24.5, "lowest_plasma_frequency_eV": 1.9, "highest_plasma_frequency_eV": 3.51, "resistivity_times_mean_free_path_along_best_axis_1e-16_ohm_m2": 14.1, "resistivity_times_mean_free_path_along_worst_axis_1e-16_ohm_m2": 42.9}, "ground_state": {"method": "r²SCAN", "program": "dft", "energy_above_hull_meV_per_atom": 18, "magnetic_order": "none"}, "notes_on_the_results": {"notes": ["The plasma frequency is 3.51 eV along a, 2.15 along b and 1.90 along c, with a root mean square of 2.62. On their own k-mesh, these sums have 0.35 states per eV and atom at the Fermi level.", "The resistivity times λ is 14.1 × 10⁻¹⁶ Ω m² along a, 35.7 along b and 42.9 along c, with a harmonic mean of 24.5."]}, "run_times": {"this_property": ["r²SCAN single point with band energies (8 atoms, 360 k-points, bands at 125 k-points): 30 s on 4 vCPUs (AMD EPYC).", "r²SCAN single point with band energies, 2 runs (8 atoms, 360 k-points): 14 s (bands at 288 k-points) and 18 s (bands at 320 k-points) on 16 vCPUs (AMD EPYC).", "BoltzTraP2, band interpolation and Boltzmann transport, 2 runs (8 atoms, 7 bands): 5 s (125 irreducible k-points) and 5 s (288 irreducible k-points) on 4 vCPUs (Intel Xeon).", "Together these used 11 vCPU-minutes."]}}